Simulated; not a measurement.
{"series": "Core levels after adsorption of the compounds MMe3 on bare Ru(0001)", "what_changes": "the central atom M", "about": "These values are gathered from the members' own records, and the series may have further members that aren't given here. A pair of members is compared in the methods that have both. The methods disagree on it if two put it in opposite orders, each by more than any stated margin, and it's otherwise too close to tell if one is within that margin. Signs are counted likewise. A percentage is null where the mean size is within the margin. Agreement between methods doesn't show that they're right.", "quantities": [{"quantity": "shift of the named atom's line from the free molecule's, in eV", "methods_and_checks": ["Plane-wave PAW DFT in VASP 6.6.1, as the difference of total energies with and without a core hole, corrected on a surface for the hole's periodic images. Each functional takes the same structure, which r²SCAN+rVV10 in our DFT code relaxed, mostly from a learned potential's proposal. Each element's binding energies are tied to one measured line, so the functionals' agreement on their size shows little, and it's their changes between members that test them. The runs have a frozen core, and on our test molecules r²SCAN's 2p shifts of Al, Si, P and S were on average 6 to 7% larger than all-electron PySCF's, by up to 0.6 eV, and some metals' were off by as large a share or more. A small shift whose initial- and final-state parts nearly cancel can be off by a larger one. A member with unlike atoms of an element gives the sort that its note names. Unless the quantity names an element, that atom can be of another element from one member to the next, as the one that binds comes first. Outside metals each face has its own zero, its vacuum level, so a change of binding energy between faces includes that of their potentials, and spectra wouldn't show it as it stands. Members can differ in their site and coverage, and their own records have the known errors."], "members": [{"member": "BMe3", "note": "1s of B in BMe3, bonded to 3 C, and to 3 Ru of the surface; counted from free BMe3's B bonded to 3 C; its sort is unchecked against measurements", "r²SCAN": -2.19, "RPBE": -2.29, "PBEsol": -2.03}, {"member": "AlMe3", "note": "2p3/2 of Al in AlMe3, bonded to 3 C, and to 3 Ru of the surface; counted from free AlMe3's Al bonded to 3 C; its sort is unchecked against measurements", "r²SCAN": -1.67, "RPBE": -1.78, "PBEsol": -1.59}, {"member": "GaMe3", "note": "2p3/2 of Ga in GaMe3, bonded to 3 C, and to 3 Ru of the surface; counted from free GaMe3's Ga bonded to 3 C; its sort is unchecked against measurements", "r²SCAN": -1.91, "RPBE": -1.99, "PBEsol": -1.78}], "agreement": {"margin": 0.1, "all methods": {"on_each_member's_sign": {"agree": 3, "disagree": 0}, "on_each_pair's_order": {"agree": 3, "disagree": 0}}, "RPBE against r²SCAN": {"on_each_member's_sign": {"agree": 3, "disagree": 0}, "on_each_pair's_order": {"agree": 3, "disagree": 0}, "mean_difference": -0.0967, "mean_absolute_difference_as_percent_of_the_mean_size": 5.0, "mean_absolute_difference_in_changes_between_members_as_percent_of_their_mean_size": 5.8}, "PBEsol against r²SCAN": {"on_each_member's_sign": {"agree": 3, "disagree": 0}, "on_each_pair's_order": {"agree": 3, "disagree": 0}, "mean_difference": 0.123, "mean_absolute_difference_as_percent_of_the_mean_size": 6.4, "mean_absolute_difference_in_changes_between_members_as_percent_of_their_mean_size": 15.4}}}, {"quantity": "C 1s binding energy from the Fermi level, in eV", "methods_and_checks": ["Plane-wave PAW DFT in VASP 6.6.1, as the difference of total energies with and without a core hole, corrected on a surface for the hole's periodic images. Each functional takes the same structure, which r²SCAN+rVV10 in our DFT code relaxed, mostly from a learned potential's proposal. Each element's binding energies are tied to one measured line, so the functionals' agreement on their size shows little, and it's their changes between members that test them. The runs have a frozen core, and on our test molecules r²SCAN's 2p shifts of Al, Si, P and S were on average 6 to 7% larger than all-electron PySCF's, by up to 0.6 eV, and some metals' were off by as large a share or more. A small shift whose initial- and final-state parts nearly cancel can be off by a larger one. A member with unlike atoms of an element gives the sort that its note names. Unless the quantity names an element, that atom can be of another element from one member to the next, as the one that binds comes first. Outside metals each face has its own zero, its vacuum level, so a change of binding energy between faces includes that of their potentials, and spectra wouldn't show it as it stands. Members can differ in their site and coverage, and their own records have the known errors."], "members": [{"member": "BMe3", "note": "1s of C in BMe3, bonded to 3 H and B, and to Ru of the surface; its sort is unchecked against measurements", "r²SCAN": 283.68, "RPBE": 283.71, "PBEsol": 283.7}, {"member": "AlMe3", "note": "1s of C in AlMe3, bonded to 3 H and Al, and to Ru of the surface; the mean of 2 at 283.45 and 1 at 283.98 in r²SCAN; its sort is unchecked against measurements", "r²SCAN": 283.63, "RPBE": 283.66, "PBEsol": 283.68}, {"member": "GaMe3", "note": "1s of C in GaMe3, bonded to 3 H and Ga, and to Ru of the surface; its sort is unchecked against measurements", "r²SCAN": 283.41, "RPBE": 283.45, "PBEsol": 283.47}], "agreement": {"margin": 0.1, "all methods": {"on_each_member's_sign": {"agree": 3, "disagree": 0}, "on_each_pair's_order": {"agree": 2, "disagree": 0, "too_close_to_tell": 1}}, "RPBE against r²SCAN": {"on_each_member's_sign": {"agree": 3, "disagree": 0}, "on_each_pair's_order": {"agree": 2, "disagree": 0, "too_close_to_tell": 1}, "mean_difference": 0.0333, "mean_absolute_difference_as_percent_of_the_mean_size": 0.0, "mean_absolute_difference_in_changes_between_members_as_percent_of_their_mean_size": 3.7}, "PBEsol against r²SCAN": {"on_each_member's_sign": {"agree": 3, "disagree": 0}, "on_each_pair's_order": {"agree": 2, "disagree": 0, "too_close_to_tell": 1}, "mean_difference": 0.0433, "mean_absolute_difference_as_percent_of_the_mean_size": 0.0, "mean_absolute_difference_in_changes_between_members_as_percent_of_their_mean_size": 14.8}}}, {"quantity": "shift from the substrate's own line, of a surface atom that the species has changed, in eV", "methods_and_checks": ["Plane-wave PAW DFT in VASP 6.6.1, as the difference of total energies with and without a core hole, corrected on a surface for the hole's periodic images. Each functional takes the same structure, which r²SCAN+rVV10 in our DFT code relaxed, mostly from a learned potential's proposal. Each element's binding energies are tied to one measured line, so the functionals' agreement on their size shows little, and it's their changes between members that test them. The runs have a frozen core, and on our test molecules r²SCAN's 2p shifts of Al, Si, P and S were on average 6 to 7% larger than all-electron PySCF's, by up to 0.6 eV, and some metals' were off by as large a share or more. A small shift whose initial- and final-state parts nearly cancel can be off by a larger one. A member with unlike atoms of an element gives the sort that its note names. Unless the quantity names an element, that atom can be of another element from one member to the next, as the one that binds comes first. Outside metals each face has its own zero, its vacuum level, so a change of binding energy between faces includes that of their potentials, and spectra wouldn't show it as it stands. Members can differ in their site and coverage, and their own records have the known errors."], "members": [{"member": "BMe3", "note": "3d5/2 of surface Ru bonded to H and 9 Ru, and to C and B of the species; its sort is unchecked against measurements", "r²SCAN": -0.2, "RPBE": -0.19, "PBEsol": -0.17}, {"member": "AlMe3", "note": "3d5/2 of surface Ru bonded to 9 Ru, and to Al and C of the species; its sort is unchecked against measurements", "r²SCAN": -0.3, "RPBE": -0.29, "PBEsol": -0.27}, {"member": "GaMe3", "note": "3d5/2 of surface Ru bonded to 9 Ru, and to C and Ga of the species; its sort is unchecked against measurements", "r²SCAN": -0.29, "RPBE": -0.28, "PBEsol": -0.25}], "agreement": {"margin": 0.1, "all methods": {"on_each_member's_sign": {"agree": 3, "disagree": 0}, "on_each_pair's_order": {"agree": 0, "disagree": 0, "too_close_to_tell": 3}}, "RPBE against r²SCAN": {"on_each_member's_sign": {"agree": 3, "disagree": 0}, "on_each_pair's_order": {"agree": 0, "disagree": 0, "too_close_to_tell": 3}, "mean_difference": 0.01, "mean_absolute_difference_as_percent_of_the_mean_size": 3.8, "mean_absolute_difference_in_changes_between_members_as_percent_of_their_mean_size": null}, "PBEsol against r²SCAN": {"on_each_member's_sign": {"agree": 3, "disagree": 0}, "on_each_pair's_order": {"agree": 0, "disagree": 0, "too_close_to_tell": 3}, "mean_difference": 0.0333, "mean_absolute_difference_as_percent_of_the_mean_size": 12.7, "mean_absolute_difference_in_changes_between_members_as_percent_of_their_mean_size": null}}}]}